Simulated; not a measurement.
{"formula": "Au", "space_group": "Fm-3m", "property": "relaxed structure and ground state", "method": {"name": "rVV10", "program": "VASP 6.6.1", "in_general": "The crystal is relaxed with density functional theory in VASP, a plane-wave PAW code, using rVV10, a nonlocal van der Waals functional, with spin. DFT starts from a learned potential's guess (PET-MAD or PET-OMat) where that lies near the starting structure, and from the starting structure too where the guess goes far. A few collinear magnetic orders are tried wherever a moment survives, and the relaxation keeps the starting symmetry unless such an order lowers it. All this is at 0 K, for perfectly ordered crystals, without zero-point energy, spin–orbit coupling or a Hubbard U. VASP gives the energies, forces and stresses, and our own optimiser moves the atoms and the cell, with the stress corrected for the finite cutoff."}, "values": {"volume_Å3_per_atom": 18.55, "density_g_per_cm3": 17.63, "formation_energy_eV_per_atom": 0.0, "band_gap_eV": 0.0, "magnetic_order": "none"}, "structure": {"cell": {"a": 4.202}, "sites": [["Au", "4a", 0, 0, 0]], "relaxed_in": "rVV10", "starting_structure": "a measured one from the Crystallography Open Database", "before_relaxation": {"space_group": "Fm-3m", "cell": {"a": 4.072}, "sites": [["Au", "4a", 0, 0, 0]]}}, "measured": ["Measured at 293 K: a = 4.072 Å (Suh et al., Journal of Materials Science, 1988; COD 9013035). The relaxed volume is 9.9% larger."], "notes_on_the_results": {"notes": ["Relaxed Au: space group Fm-3m, 1 atom in the primitive cell, 18.55 Å³ per atom, 17.63 g/cm³", "Neighbours: Au has 12 Au at 2.97 Å [cuboctahedron].", "Formation energy: 0.000 eV per atom, from fcc Au (space group Fm-3m).", "Magnetism: no moments. No lower state came from starting with parallel spins.", "Band gap (rVV10): none, so it is a metal. The density of states at the Fermi level, averaged over about 0.1 eV, is 0.30 per eV per atom."]}, "run_times": {"this_calculation": ["VASP, rVV10 single point, 3 runs (1 atom, light settings): from 9 s (13×13×13 k-mesh) to 14 s (13×13×13 k-mesh, spin-polarised) on 16 vCPUs (AMD EPYC), summing to 34 s.", "The learned potential PET-OMat, finite-difference Hessian to precondition DFT's relaxation, 2 runs (1 atom): 8 to 9 s each on 4 vCPUs (AMD EPYC).", "VASP, rVV10 relaxation, 2 runs (1 atom, 3 steps): 25 s (14×14×14 k-mesh) and 41 s (18×18×18 k-mesh) on 16 vCPUs.", "VASP, rVV10 single point with band energies (1 atom, 13×13×13 k-mesh, bands at 199 k-points): 19 s on 16 vCPUs (Intel Xeon).", "Together these used 33 vCPU-minutes."]}}